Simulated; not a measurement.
{"material": "amorphous Mo₇₇Co₂₃", "nominal_atomic_percent": {"Co": 23.0, "Mo": 77.0}, "how_its_cells_were_made": "The learned potential PET-OMat-S 1.0 cooled 6 melts of about 100 atoms (starting temperature 2000 to 2200 K) at 16 to 47 K/ps, with its pressure corrected to DFT's, to 45% of their starting temperature, and then to 300 K in a few ps. VASP, in r²SCAN at one k-point, with collinear spin from a ferromagnetic start, then relaxed each glass's atoms and volume at 0 K. So fast a quench leaves more disorder than a real glass has, and the composition may really crystallise or unmix.", "cell": "Number 5 of 6. One cell's values scatter about the glass's.", "atoms_in_the_cell": {"Co": 22, "Mo": 75}, "structure": {"method": "A learned potential's quench, relaxed in r²SCAN by VASP.", "cubic_cell_side_angstrom": 11.28, "positions_angstrom": {"Co": [[5.47, 6.17, 10.57], [6.98, 0.88, 2.56], [4.42, 9.96, 8.27], [8.99, 10.62, 10.25], [3.92, 6.47, 2.88], [1.24, 5.34, 8.46], [8.72, 0.83, 4.57], [7.61, 3.0, 4.11], [5.02, 1.79, 1.14], [4.05, 6.08, 5.25], [3.44, 6.87, 0.54], [4.93, 2.72, 7.72], [1.79, 10.21, 2.45], [1.38, 2.26, 5.14], [5.77, 7.31, 1.59], [7.13, 1.93, 8.85], [1.03, 6.37, 10.89], [5.71, 0.54, 7.34], [7.8, 6.48, 9.52], [3.08, 5.11, 10.37], [6.71, 9.65, 2.69], [4.51, 11.19, 3.14]], "Mo": [[0.56, 1.92, 1.23], [3.41, 4.08, 3.75], [10.99, 10.74, 8.68], [11.13, 0.17, 6.07], [1.88, 4.79, 1.48], [4.39, 10.31, 5.83], [8.86, 0.43, 7.5], [4.19, 5.42, 7.96], [4.51, 9.04, 10.68], [0.61, 9.05, 4.61], [10.64, 6.37, 1.56], [6.92, 9.44, 6.79], [5.79, 10.76, 0.79], [11.25, 4.69, 6.09], [10.19, 8.93, 6.55], [7.1, 3.45, 1.57], [1.61, 7.5, 2.28], [2.26, 10.17, 9.48], [2.19, 11.21, 4.67], [10.09, 5.8, 9.9], [7.24, 8.58, 11.12], [7.27, 2.22, 6.37], [1.54, 8.74, 0.15], [3.04, 0.03, 0.65], [9.02, 4.83, 3.32], [0.31, 2.29, 7.64], [3.02, 2.79, 0.2], [10.07, 3.98, 0.97], [9.98, 2.64, 5.28], [10.48, 6.82, 4.33], [8.26, 3.85, 10.4], [5.3, 3.54, 10.23], [8.29, 7.75, 2.41], [4.56, 0.89, 9.79], [5.88, 7.86, 8.76], [9.21, 1.96, 2.34], [0.26, 3.66, 3.33], [0.08, 10.85, 0.29], [2.67, 3.97, 6.34], [3.99, 9.0, 1.94], [3.08, 8.45, 4.38], [1.62, 5.9, 4.18], [11.16, 0.54, 3.33], [8.71, 8.7, 8.64], [2.81, 3.21, 8.84], [8.08, 7.55, 5.02], [7.33, 1.36, 11.21], [6.72, 10.61, 9.3], [7.86, 5.96, 0.73], [4.15, 7.92, 6.82], [8.32, 4.79, 5.81], [1.43, 1.26, 9.95], [6.42, 6.51, 6.54], [2.94, 7.46, 9.21], [8.79, 10.64, 1.41], [1.32, 6.95, 6.56], [9.35, 3.41, 8.04], [6.37, 5.53, 3.51], [1.88, 9.52, 6.96], [6.85, 4.56, 8.26], [9.87, 1.65, 10.14], [2.65, 1.76, 2.73], [5.68, 8.19, 4.29], [0.3, 7.9, 8.78], [9.85, 8.32, 11.01], [0.41, 3.77, 10.23], [9.07, 9.84, 4.32], [4.12, 1.69, 5.43], [6.55, 11.24, 4.81], [4.8, 4.67, 1.34], [5.51, 4.1, 5.7], [5.37, 2.56, 3.41], [9.73, 6.37, 7.36], [10.7, 9.09, 2.23], [2.67, 0.81, 7.46]]}}, "density": {"method": "The volume that VASP's r²SCAN gave after the learned potential's quench.", "known_error": "Against 31 measured amorphous metals it was 3% high on average, and its root-mean-square error in a change was 9%.", "g_per_cm3": 9.83}}